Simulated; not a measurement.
{"formula": "KNa2H3", "space_group": "P-3m1", "property": "orbital make-up of the electronic states", "method": {"name": "r²SCAN, with Löwdin's projections of the states", "program": "our DFT code", "known_error": "In our tests on 61 crystals, our DFT code and VASP agreed within 0.05 eV on a centre and 1 point on a share nine times in ten, but another choice of orbitals often changes a share by 10 to 60% of itself, and typically moves a centre by 0.1 eV, or by 0.3 for an early metal's d and 0.7 for a metal's p."}, "notes": ["Our DFT code projects the states on free atoms' orbitals, made orthogonal by Löwdin's method, and our own script averages over energy, so counts and shares are approximate.", "A shell's centre is the mean energy of the middle 80% of its filled states, over all its element's atoms, and its marks are the means around their 10% and 90% points. Its count includes its share of the bonds, so a formally empty shell has one too.", "Energies are from the valence-band top, and states are counted down to −12 eV, or −17 for K 3p. A shell may have gaps between its marks, so its centre is a mean and needn't be a level. Weight in a distant band can pull a mark far out, and the centre too.", "The shares of the highest filled and the lowest empty state are means over any states that are degenerate with them. Those within 0.3 eV can differ, since a flatter band nearby can outweigh that state.", "The remaining notes are on the crystal's structure and ground state.", "The gap in r²SCAN is typically 20 to 30% too narrow, by our tests."], "caution": "Some of these results are doubtful; see the notes after them.", "structure": {"cell": {"a": 3.578, "c": 8.91}, "sites": [["K", "1a", 0, 0, 0], ["Na", "2d", "1/3", "2/3", 0.3474], ["H", "1b", 0, 0, 0.5], ["H", "2d", "1/3", "2/3", 0.805]], "relaxed_in": "r²SCAN", "starting_structure": "a calculated one from the Open Quantum Materials Database"}, "values": {"filled_shells": {"K 3p": {"electrons_per_atom": 6.0, "centre_eV": -13.05, "lower_mark_eV": -13.4, "upper_mark_eV": -12.9}, "H 1s": {"electrons_per_atom": 1.6, "centre_eV": -0.6, "lower_mark_eV": -1.7, "upper_mark_eV": -0.1}}, "shares_within_0.3_eV_of_the_valence_band_top_percent": {"H 1s": 93, "the rest": 7}, "shares_within_0.3_eV_of_the_conduction_band_bottom_percent": {"H 1s": 3, "the rest": 97}, "shares_of_the_highest_filled_state_percent": {"H 1s": 95, "the rest": 5}, "shares_of_the_lowest_empty_state_percent": {"H 1s": 2, "the rest": 98}}, "ground_state": {"method": "r²SCAN", "program": "our DFT code", "energy_above_hull_meV_per_atom": 31, "magnetic_order": "none"}, "notes_on_the_results": {"notes": ["The highest energy at which K 3p holds most of the states is −12.83 eV, and the next band begins 9.80 eV above that.", "The rest of the states lies in shells that aren't named, such as most elements' outer s, or in no orbital, as between the atoms. At the conduction-band bottom it is so large that the named shells are a poor description. Most metals' empty p shells aren't projected on, so their neighbours' counts and shares take in part of that weight."]}, "run_times": {"this_property": ["Our DFT code, r²SCAN single point with density of states (6 atoms, 192 k-points, 2,268-point k-mesh for the density of states): 17 s on 4 vCPUs (Intel Xeon)."]}}